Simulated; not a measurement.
{"formula": "SnTaS2", "space_group": "P6_3/mmc", "property": "surface energy and work function", "of": {"face": "(1 0 -1 0)", "termination": "Ta, with Sn2S4 at 0.96 Å beneath it as cut"}, "method": {"name": "r²SCAN on a slab", "program": "dft", "known_error": "In our r²SCAN tests, work functions were 0.2 eV too low on average and up to 0.7 (37 faces of 16 crystals), and five elements' mean surface energies within 21% of measurement; compounds' are untested."}, "notes": ["The surface stress is rough: in our test on one face of a metal, it went from 0.8 to 1.9 N/m with the mesh and the thickness.", "The cut breaks 6.9 Sn–Sn (3.33 Å), 6.9 Ta–S (2.47 Å) and 6.9 Ta–Ta (3.33 Å) bonds per nm², for the two new faces together.", "The slab is bare and stoichiometric. A learned potential (PET-OMat) chose its cut and starting positions, from which r²SCAN relaxed it. A reconstruction may have been missed, and no other thickness was tried.", "The values leave out spin–orbit coupling."], "caution": "Some of these results are doubtful; see the notes after them.", "values": {"surface_energy_J_per_m2": 0.98, "work_function_eV": 4.18, "tensile_surface_stress_averaged_over_directions_N_per_m": -0.1, "outer_atoms_move_out_from_slab_middle_A": {"Ta": -0.03}}, "structure": {"cell": {"a": 3.328, "c": 17.516}, "sites": [["Sn", "2a", 0, 0, 0], ["Ta", "2c", "1/3", "2/3", 0.25], ["S", "4e", 0, 0, 0.1615]], "relaxed_in": "r²SCAN", "starting_structure": "a measured one from the Crystallography Open Database", "slab": {"atoms": 32, "thickness_A": 11.5, "surface_cell": {"a": 3.33, "b": 17.52, "gamma": 90.0}}}, "ground_state": {"method": "r²SCAN", "program": "dft", "energy_above_hull_meV_per_atom": 2, "magnetic_order": "none"}, "notes_on_the_results": {"notes": ["The final run, on a finer mesh than the relaxation's, leaves forces of up to 0.11 eV/Å, so the moves are rough.", "The remaining notes are on the crystal's structure and ground state.", "Spin–orbit coupling takes the ground state's density of states at the Fermi level from 0.25 to 0.31 per eV per atom."]}, "run_times": {"this_property": ["The learned potential PET-OMat, first guess at the structure, which DFT may not use (8 atoms): 6 s on 4 vCPUs (Intel Xeon).", "The learned potential PET-OMat, screening and relaxations of candidate slabs, 3 runs (at most 112 atoms): from 66 s (1 face) to 6.0 min (13 faces) on 16 vCPUs (AMD EPYC), summing to 8.7 min.", "r²SCAN relaxation in a fixed cell (8 atoms, 121 k-points, cell with vacuum, 4 steps): 16 s on 4 vCPUs (AMD EPYC).", "r²SCAN relaxation in a fixed cell, 4 runs (cell with vacuum): from 46 s (32 atoms, 33 k-points, 6 steps) to 9.1 min (64 atoms, 18 k-points, 18 steps) on 16 vCPUs (AMD EPYC), summing to 14 min.", "r²SCAN single point, 4 runs (8 atoms): from 20 s (1,156 k-points) to 1.9 min (1,564 k-points) on 4 vCPUs (AMD EPYC), summing to 4.4 min.", "r²SCAN single point, 6 runs: from 46 s (16 atoms, 828 k-points) to 3.9 min (64 atoms, 36 k-points, cell with vacuum) on 16 vCPUs (AMD EPYC), summing to 11 min.", "Together these used 9.2 vCPU-hours.", "These runs were for 5 cuts of its faces together."]}}